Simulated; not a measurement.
{"formula": "Hf3NbAl8", "space_group": "R3m", "property": "surface energy and work function", "of": {"face": "(0 0 0 1)", "terminations": ["Hf, with Al at 0.54 Å, Hf at 1.10 Å and 3 Al at 2.67 Å beneath it as cut", "3 Al, with Hf at 1.61 Å, Al at 2.12 Å and Nb at 2.66 Å beneath it as cut"]}, "method": {"name": "r²SCAN on a slab", "program": "dft", "known_error": "In our r²SCAN tests, work functions were 0.2 eV too low on average and up to 0.7 (37 faces of 16 crystals), and five elements' mean surface energies within 21% of measurement; compounds' are untested."}, "notes": ["The surface stress is rough: in our test on one face of a metal, it went from 0.8 to 1.9 N/m with the mesh and the thickness.", "The cut breaks 38.2 Hf–Al (3.07 to 3.10 Å), 12.7 Al–Al (2.62 Å) and 4.2 Hf–Hf (3.22 Å) bonds per nm², for the two new faces together.", "The slab's two sides differ, so its energy and stress are their means, and any pair of numbers is in the order of the terminations.", "The slab is bare and stoichiometric. A learned potential (PET-OMat) chose its cut and starting positions, from which r²SCAN relaxed it, with its middle held. A reconstruction may have been missed, and no other thickness was tried.", "The values leave out spin–orbit coupling."], "structure": {"cell": {"a": 5.218, "c": 25.581}, "sites": [["Hf", "3a", 0, 0, 0], ["Hf", "3a", 0, 0, 0.126], ["Hf", "3a", 0, 0, 0.5024], ["Nb", "3a", 0, 0, 0.6255], ["Al", "3a", 0, 0, 0.3134], ["Al", "3a", 0, 0, 0.8137], ["Al", "9b", 0.1664, 0.8336, 0.8971], ["Al", "9b", 0.1665, 0.8335, 0.3964]], "relaxed_in": "r²SCAN", "starting_structure": "a calculated one from the Alexandria database", "slab": {"atoms": 24, "thickness_A": 17.1, "surface_cell": {"a": 5.22, "b": 5.22, "gamma": 120.0}}}, "values": {"mean_surface_energy_J_per_m2": 1.52, "work_function_eV": [3.57, 3.98], "mean_tensile_surface_stress_averaged_over_directions_N_per_m": 2.3, "outer_atoms_move_out_from_slab_middle_A": [{"Hf": -0.2}, {"Al": -0.03}]}, "ground_state": {"method": "r²SCAN", "program": "dft", "energy_above_hull_meV_per_atom": 32, "magnetic_order": "none"}, "notes_on_the_results": {"notes": ["Another cut of this face gives 1.51 J/m², as the mean of its two sides."]}, "run_times": {"this_property": ["The learned potential PET-OMat, first guess at the structure, which DFT may not use (12 atoms): 7 s on 4 vCPUs (AMD EPYC).", "The learned potential PET-OMat, screening and relaxations of candidate slabs, 3 runs (at most 112 atoms): from 52 s (1 face) to 3.2 min (12 faces) on 16 vCPUs, summing to 5.7 min.", "r²SCAN relaxation in a fixed cell, 6 runs (cell with vacuum): from 20 s (24 atoms, 49 k-points, 5 steps) to 3.3 min (72 atoms, 16 k-points, 5 steps) on 16 vCPUs (Intel Xeon), summing to 7.8 min.", "r²SCAN single point, 10 runs: from 21 s (24 atoms, 121 k-points, cell with vacuum) to 3.5 min (72 atoms, 36 k-points, cell with vacuum) on 16 vCPUs, summing to 13 min.", "Together these used 7.1 vCPU-hours.", "These runs were for 6 cuts of its faces together."]}}